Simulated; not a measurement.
{"formula": "MgAlC", "space_group": "R-3m", "property": "plasma frequency and Fermi velocity", "method": {"name": "r²SCAN+rVV10", "program": "The DFT code and BoltzTraP2 26.3.1", "known_error": "In our tests on 28 metals, its plasma frequencies missed the measured ones by 13% in the median and were mostly too high, most of all in the magnets Fe and FeSn, at 1.7 and 2.6 times the measured."}, "notes": ["BoltzTraP2 interpolated the bands from 264 irreducible k-points. The sums over the Fermi surface are at 300 K, without spin–orbit coupling. The plasma frequency is Drude's, unscreened. All electrons are taken to have one mean free path λ, which isn't calculated. Correlations that make electrons heavier are left out."], "structure": {"cell": {"a": 3.352, "c": 25.206}, "sites": [["Mg", "6c", 0, 0, 0.1159], ["Al", "6c", 0, 0, 0.3682], ["C", "6c", 0, 0, 0.2804]], "relaxed_in": "r²SCAN+rVV10", "starting_structure": "a calculated one from the Alexandria database"}, "values": {"plasma_frequency_eV": 2.64, "rms_fermi_velocity_1e5_m_per_s": 7.1, "resistivity_times_mean_free_path_1e-16_ohm_m2": 51.6, "lowest_plasma_frequency_eV": 2.02, "highest_plasma_frequency_eV": 2.9, "resistivity_times_mean_free_path_along_best_axis_1e-16_ohm_m2": 43.9, "resistivity_times_mean_free_path_along_worst_axis_1e-16_ohm_m2": 79.7}, "ground_state": {"method": "r²SCAN+rVV10", "program": "dft", "energy_above_hull_meV_per_atom": 84, "magnetic_order": "none"}, "notes_on_the_results": {"notes": ["The plasma frequency is 2.90 eV in the ab plane and 2.02 along c, with a root mean square of 2.64. On their own k-mesh, these sums have 0.072 states per eV and atom at the Fermi level.", "The resistivity times λ is 43.9 × 10⁻¹⁶ Ω m² in the ab plane and 79.7 along c, with a harmonic mean of 51.6."]}, "run_times": {"this_property": ["r²SCAN+rVV10 single point with band energies (6 atoms, 675 k-points, bands at 111 k-points): 7 s on 4 vCPUs (Intel Xeon).", "r²SCAN+rVV10 single point with band energies, 2 runs (6 atoms, 675 k-points): 3 s (bands at 320 k-points) and 5 s (bands at 264 k-points) on 16 vCPUs.", "BoltzTraP2, band interpolation and Boltzmann transport, 2 runs (6 atoms, 3 bands): 6 s (111 irreducible k-points) and 6 s (264 irreducible k-points) on 4 vCPUs (Intel Xeon).", "Together these used 3.4 vCPU-minutes."]}}